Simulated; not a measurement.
{"formula": "AcInO2Se", "space_group": "P2_1/m", "property": "effective masses", "method": {"name": "r²SCAN without spin–orbit coupling or phonons, as the bare bands' conductivity masses, averaged over each edge's carriers at 300 K", "program": "The DFT code and BoltzTraP2 26.3.1", "known_error": "In our tests against HSE06 with spin–orbit coupling, r²SCAN's mean masses were 8% off for the electrons of 12 semiconductors and 13% off for the holes of nine, which were mostly too light."}, "notes": ["A carrier's mass is the harmonic mean over directions.", "The distance to the next band is the least at one k-point, among the states within 0.1 eV of the edge.", "Spin–orbit coupling on its heavy atoms can change the masses markedly.", "Coordinates of k are in the reciprocal axes of the conventional cell.", "The remaining notes are on the crystal's structure and ground state.", "The gap of an oxide of Zn, Cd, In or tetravalent Sn in r²SCAN is often half the real one."], "structure": {"cell": {"a": 6.812, "b": 4.307, "c": 7.854, "beta": 93.58}, "sites": [["In", "2e", 0.1014, 0.25, 0.1403], ["Ac", "2e", 0.2182, 0.25, 0.6195], ["O", "2e", 0.0112, 0.25, 0.8805], ["O", "2e", 0.9572, 0.25, 0.3742], ["Se", "2e", 0.4527, 0.25, 0.2624]], "relaxed_in": "r²SCAN", "starting_structure": "a calculated one from the Alexandria database"}, "values": {"electron_mass_mₑ": 0.34, "electron_masses_by_direction_mₑ": {"at 15° from the normal to the bc plane": 0.27, "along b": 0.35, "at 15° from c": 0.46}, "electron_density_of_states_mass_mₑ": 0.34, "effective_density_of_conduction_states_at_300_K_per_cm3": 4.9e+18, "conduction_bottom_at": "Γ", "distance_to_the_next_conduction_band_eV": 1.37, "hole_mass_mₑ": 1.5, "hole_masses_by_direction_mₑ": {"along b": 0.58, "at 22° from the normal to the bc plane": 3.9, "at 17° from [10−1]": 14}, "hole_density_of_states_mass_mₑ": 3.1, "effective_density_of_valence_states_at_300_K_per_cm3": 1.4e+20, "valence_top_at": "zone-boundary point k = (0.5, 0, 0)", "distance_to_the_next_valence_band_eV": 0.01}, "ground_state": {"method": "r²SCAN", "program": "dft", "energy_above_hull_meV_per_atom": 55, "magnetic_order": "none"}, "run_times": {"this_property": ["r²SCAN single point with band energies, 2 runs (10 atoms, 48 k-points): 14 s (bands at 1 k-point) and 59 s (bands at 72 k-points) on 4 vCPUs (Intel Xeon).", "r²SCAN single point with band energies, 5 runs (10 atoms, 48 k-points): from 11 s (bands at 203 k-points) to 52 s (bands at 320 k-points) on 16 vCPUs, summing to 2.1 min.", "BoltzTraP2, band interpolation and Boltzmann transport (10 atoms, 4 bands, 621 irreducible k-points): 22 s on 4 vCPUs (AMD EPYC).", "Together these used 40 vCPU-minutes."]}}